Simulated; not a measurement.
{"formula": "Sb2S6O21", "space_group": "P-1", "property": "band gap", "method": {"name": "HSE06, without phonons or spin–orbit coupling, but for the values that name the coupling", "program": "dft"}, "notes": ["HSE06's band edges were sought on its k-mesh, at points where the ground state's bands lie at or near their edges, and where its own levels pointed to a narrower gap. So a place that symmetry doesn't fix is usually taken from those bands, and is only rough.", "The change that spin–orbit coupling makes to the gap is from HSE06 made self-consistent with it.", "HSE06's band edges weren't searched for again with the coupling, so its gap with that may really be narrower.", "Coordinates of k are in the reciprocal axes of the conventional cell."], "caution": "The crystal's structure or ground state is in some doubt; see the notes after the results.", "structure": {"cell": {"a": 6.625, "b": 9.602, "c": 12.172, "alpha": 87.78, "beta": 83.79, "gamma": 83.77}, "sites": [["Sb", "2i", 0.211, 0.4079, 0.2856], ["Sb", "2i", 0.2356, 0.0819, 0.7436], ["S", "2i", 0.0878, 0.3231, 0.9243], ["S", "2i", 0.1097, 0.7005, 0.4563], ["S", "2i", 0.2863, 0.0247, 0.2078], ["S", "2i", 0.3464, 0.4357, 0.7556], ["S", "2i", 0.4301, 0.8091, 0.9096], ["S", "2i", 0.4722, 0.7721, 0.5469], ["O", "2i", 0.0026, 0.2937, 0.4357], ["O", "2i", 0.0548, 0.3405, 0.0404], ["O", "2i", 0.0667, 0.6255, 0.1454], ["O", "2i", 0.0818, 0.8239, 0.3876], ["O", "2i", 0.0891, 0.5694, 0.4009], ["O", "2i", 0.1129, 0.9655, 0.176], ["O", "2i", 0.1753, 0.1752, 0.8983], ["O", "2i", 0.2331, 0.5619, 0.7216], ["O", "2i", 0.2485, 0.1334, 0.2879], ["O", "2i", 0.272, 0.8993, 0.8556], ["O", "2i", 0.287, 0.4109, 0.8865], ["O", "2i", 0.299, 0.311, 0.7024], ["O", "2i", 0.3269, 0.8427, 0.6272], ["O", "2i", 0.3511, 0.6753, 0.4738], ["O", "2i", 0.3797, 0.7828, 0.0238], ["O", "2i", 0.3799, 0.092, 0.0929], ["O", "2i", 0.4093, 0.1442, 0.5287], ["O", "2i", 0.4009, 0.3499, 0.4057], ["O", "2i", 0.4305, 0.562, 0.2495], ["O", "2i", 0.448, 0.9139, 0.2375], ["O", "2i", 0.4889, 0.311, 0.1562]], "relaxed_in": "r²SCAN+rVV10", "starting_structure": "a measured one from the Crystallography Open Database"}, "values": {"band_gap_eV": 5.98, "gap_type": "indirect", "valence_top_at": "zone-boundary point k = (0.5, 0.5, 0.5)", "conduction_bottom_at": "zone-boundary point k = (0, 0, 0.5)", "least_direct_gap_eV": 6.06, "least_direct_gap_at": "near k = (−0.43, 0.4, 0.22)", "band_gap_with_spin_orbit_eV": 5.8, "least_direct_gap_with_spin_orbit_eV": 5.86}, "ground_state": {"method": "r²SCAN+rVV10", "program": "dft", "energy_above_hull_meV_per_atom": 0, "band_gap_eV": 4.99, "band_gap_with_spin_orbit_eV": 4.83, "magnetic_order": "none"}, "notes_on_the_results": {"notes": ["The remaining notes are on the crystal's structure and ground state.", "The ground state's band edges weren't searched for again with spin–orbit coupling, so its gap with that may be too wide."], "on_the_method": {"known_error": "In our tests on crystals other than halides to which it gave 4 to 6 eV, HSE06 missed 14 measured band gaps by 0.4 eV on average, nearly always too narrow, and 28 edges of absorption by as much, either way."}}, "run_times": {"this_property": ["HSE06 single point with band energies (58 atoms, 8 k-points, bands at 7 k-points): 86 s on 32 vCPUs (AMD EPYC).", "HSE06 single point with band energies (58 atoms, 6 k-points, bands at 4 k-points): 80 s on 16 vCPUs (AMD EPYC).", "HSE06+SOC single point with band energies (58 atoms, 6 k-points, bands at 4 k-points): 8.9 min on 32 vCPUs (Intel Xeon).", "Together these used 5.9 vCPU-hours."]}}